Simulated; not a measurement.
{"formula": "K2Cd(SeO3)2", "space_group": "R-3m", "property": "electric field gradients and quadrupole couplings", "method": {"name": "r²SCAN", "program": "dft", "known_error": "In our tests on 74 crystals, 83 quadrupole couplings of various elements lay typically 10% from the measured ones, and within 25% four times in five, though small ones can be far off."}, "notes": ["The gradients are for atoms at rest. Vzz is the tensor's principal value of largest size. A coupling is the size of eQVzz/h, for the isotope's tabulated quadrupole moment Q (Stone, IAEA, INDC(NDS)-0833, 2021).", "The remaining notes are on the crystal's structure and ground state.", "The gap in r²SCAN is typically 20 to 30% too narrow, by our tests."], "structure": {"cell": {"a": 5.699, "c": 18.914}, "sites": [["K", "6c", 0, 0, 0.196], ["Cd", "3a", 0, 0, 0], ["Se", "6c", 0, 0, 0.3762], ["O", "18h", 0.1561, 0.8439, 0.5861]], "relaxed_in": "r²SCAN", "starting_structure": "a measured one from the Crystallography Open Database"}, "values": {"sites": {"K": {"Vzz_1e21_V_per_m2": -0.29, "asymmetry": 0.0, "Vzz_axis": "along c", "isotope": "39K", "quadrupole_coupling_size_MHz": 0.426, "highest_NQR_line_MHz": 0.213}, "Cd": {"Vzz_1e21_V_per_m2": -3.19, "asymmetry": 0.0}, "Se": {"Vzz_1e21_V_per_m2": -33.5, "asymmetry": 0.0}, "O": {"Vzz_1e21_V_per_m2": 13.2, "asymmetry": 0.14, "isotope": "17O", "quadrupole_coupling_size_MHz": 8.18, "highest_NQR_line_MHz": 2.44}}}, "ground_state": {"method": "r²SCAN", "program": "dft", "energy_above_hull_meV_per_atom": 0, "magnetic_order": "none"}, "run_times": {"this_property": ["r²SCAN single point with electric field gradients (11 atoms, 245 k-points): 8 s on 4 vCPUs (AMD EPYC)."]}}